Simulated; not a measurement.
{"title": "Selective deposition: binding and first reactions of SiH₂(NEt₂)₂ [bis(diethylamino)silane] on bare Cu(111)", "notation": "A star marks what is bound to the surface. NEt₂ is diethylamido.", "series": [{"series": "Selective deposition: SiH₂(NEt₂)₂ [bis(diethylamino)silane] on each surface", "what_changes": "the surface"}, {"series": "Selective deposition: each precursor on bare Cu(111)", "what_changes": "the precursor"}], "method": {"slab": "The slab was cut from the bulk crystal, with 4 atomic layers. The lowest 2 are held at the bulk's places. Its pattern was then repeated in a wider cell. For this record DFT relaxed all but the 54 held atoms of the slab's 108 (Cu₁₀₈), in a periodic cell of 13.08 by 13.08 Å at 120° (1.48 nm²) that is 30 Å high.", "dft": "Plane-wave PAW DFT, with a cutoff of 510 eV (around which the plane waves fade out), a 3×3 mesh of k-points shifted from Γ by 0.5 and 0.5 of a step, Gaussian smearing of 0.2 eV and a dipole correction. Each gas is one molecule in a box, at the same cutoff. Structures were converged on r²SCAN+rVV10's own forces, to 0.03 eV/Å unless a doubt says otherwise, by our optimiser, in which a learned potential only chooses the next point. Each energy is then a single point with a search for lower electronic states, magnetic ones included. The values in optB88-vdW, rev-vdW-DF2 and RPBE are such single points on r²SCAN+rVV10's structures, and not those methods' own minima or saddles. RPBE has no dispersion term, so can put a state that dispersion binds, as it does a large adsorbed molecule, far too high.", "search_for_poses": "Poses of the whole molecule were proposed by the learned potential PET-MAD-S 1.6.0 and another learned potential, from 240 starts and by brief heating. DFT relaxed 6 of the lowest. The bound state is the lowest that stayed whole, of those and of the reactions' own starts, and a lower one may exist.", "search_for_reactions": "The sorts of reaction were chosen by rule, from the molecule's groups and the face's sites. Each was searched with the potential PET-MAD (PET-MAD-S 1.6, learned from r²SCAN without spin), with D3(BJ) added, from many docked starts at a few sites of each kind and from the lowest poses, by climbing from half-made bonds and by driving them. DFT followed the likeliest paths of the likeliest sorts, going by their tops and by how firmly their products are held. A product is its own path's, and a lower one may lie at another site. A saddle has a negative curvature in DFT, and was followed down on both sides. No barrier was searched for between the gas, the bound state and a path's own start. A lower path, or another reaction altogether, may exist.", "warnings": "The optimiser's points go through the program's interface for dynamics, which can warn of a trajectory's energy whenever the search jumps to an unrelated structure. A real change of electronic state at a given structure shows against its single point, and is then listed as a doubt.", "states": "All of these are r²SCAN+rVV10's, unless a key names another method. An atom's number is its place in the cell, and a bonded neighbour is any atom within about 1.3 times the sum of the covalent radii, which at a saddle can be a mere contact. Energies count from the surface before the step, with any arriving gas far away. An imaginary wavenumber is from DFT's curvature along a direction that the optimiser's model gave, so its size is a lower limit. Where a molecule has no bound empty level, its LUMO is a state of its box. A d band's centre is taken from 10 eV below the Fermi level to 5 eV above. The dipole is the whole cell's, and is positive where its positive end is on top. Lists of vibrations hold the other atoms still, and so can give a smaller imaginary one. Positions are those of the molecule and the atoms that hold it, with the vacuum along +z."}, "known_errors": ["This method's transition states missed our check against measurements: r²SCAN+rVV10 put 18 of 19, mostly of small molecules on silicon and metals, lower against the gas than experiments do, and was off by 0.38 eV on average (76% of their mean size, or 3.7 decades in a rate at 250 °C), and rev-vdW-DF2 by 0.30 eV (59%). A second check judged r²SCAN+rVV10's mean errors by pass marks that we fixed beforehand. Its measurements are mostly of small molecules, and its desorptions mostly of weakly bound ones, near 200 K. The 55 free-energy barriers to desorption from metals were 22% off, mostly too high, which passes, but is no better than guessing one value for all (rev-vdW-DF2 was 30% off, mostly too low, and misses). Without Au and Ag r²SCAN+rVV10's error is 32%, which would miss. The 31 on bare oxides and graphite were 18% off, which passes (rev-vdW-DF2 was 29% off, and misses). The 20 prefactors of desorption were 1.5 decades off, mostly too high, which only just passes, but is no better than guessing one value for all. The 16 free-energy barriers to a first reaction on metals were 26% off, mostly too low, which misses (rev-vdW-DF2 was 26% off, mostly too low, and misses). The 14 free-energy barriers to a layer's decomposition on metals were 51% off, mostly too high, which misses, and is no better than guessing one value for all (rev-vdW-DF2 was 50% off, and misses). The worst was four times too high, in a perfect layer that left its fragments no free site, and 3 more layers gave no value. The 10 chances that a precursor reacts at a collision were 4.2 decades off, too high in 8, which misses, and is no better than guessing one value for all (rev-vdW-DF2 was 4.0 decades off, too high in 8, and misses). About half of those references are our estimates from the dose that saturates a face, whereas the calculation is for its best site. The 12 chances that H₂ or CH₄ reacts at a collision with a metal were 1.6 decades off, too high in 12, which passes (rev-vdW-DF2 was 1.0 decades off, too high in 10, and passes). The 43 full layers' densities were 27% off, which misses. On metals the outcome was right for 42 of 43 molecules that react on heating, and 18 of 27 that leave whole, which misses. Another 5 of its slowest cases hadn't ended. No rate was checked for a precursor of Mo, Ru or Hf, on a native oxide, or for any precursor on a layer.", "In r²SCAN+rVV10, 39 bound states moved by 0.02 eV on average (1% of the binding), and by 0.2 eV at most. The tops of 34 fastest reactions moved by 0.11 eV (11% of the barrier): four were lower by 0.1 to 0.5 eV, and three were higher, the worst by 0.8 and 1.2 eV. Once a slower reaction's top fell by 0.5 eV, which made it the fastest. Both searches share their potentials and their rules for sites, so they can miss the same path.", "Outside the rates, energies are electronic ones, extrapolated to no smearing, with no zero-point, thermal or entropy terms and no spin–orbit coupling. They hold for this slab and coverage, and the slab's size wasn't varied for this case.", "The face is one ideal slab, without steps, defects or impurities other than any that its description names, and it carries one such molecule in each cell.", "These are calculated steps on ideal slabs, and no forecast of whether or where a film grows, even where the methods agree. A rule that we built on such steps called 22 of 50 published cases of selective deposition rightly (44%), where always saying “no selectivity” gets 25."], "binding": {"value": {"quantity": "adsorption energy, which is negative where it binds. With its sign turned it's the barrier to desorption, if none lies in the way of adsorption", "eV": {"r²SCAN+rVV10": -1.79, "optB88-vdW": -1.2, "rev-vdW-DF2": -1.2, "RPBE": 0.87}, "agreement": "The slab's 3 methods with dispersion agree on the sign, and span 0.59 eV, or 33% of r²SCAN+rVV10's value. RPBE, without dispersion, has the opposite sign to r²SCAN+rVV10."}, "relaxed_poses_above_the_lowest_in_r²SCAN+rVV10_eV": "0.00, 0.00, 0.02, 0.14, 0.23, 0.63. These are the relaxations' own energies, before any search for a lower magnetic state.", "held_by": "2 bonds between its Si and the face's Cu, 2 bonds between its H and the face's Cu and 1 bond between its N and the face's Cu", "shortest_distances_Å": {"its Si to the face's Cu": 2.33, "its H to the face's Cu": 1.62, "its N to the face's Cu": 2.26}, "its_most_stretched_bond": "Si–H, by 11%", "states": {"the surface alone": {"bonded_neighbours_Å": {"Cu94": "9 Cu at 2.50 to 2.52", "Cu99": "9 Cu at 2.50 to 2.52"}, "bader_charges_e": {"Cu94": -0.03, "Cu99": -0.03}, "work_function_eV": 4.94, "d_band_centres_from_the_fermi_level_eV": {"Cu94": -2.64, "Cu99": -2.64}, "dipole_e_Å": 0.01}, "the free molecule": {"bonded_neighbours_Å": {"Si109": "H110 1.49, H111 1.49, N114 1.71, N129 1.71"}, "bader_charges_e": {"Si109": 3.02}, "homo_lumo_gap_eV": {"r²SCAN+rVV10": 4.79}}, "the bound molecule": {"bonded_neighbours_Å": {"Cu94": "H110 1.62, Si109 2.33, 9 Cu at 2.50 to 2.62", "Cu99": "H111 1.65, Si109 2.36, 9 Cu at 2.50 to 2.62", "Si109": "H111 1.63, H110 1.65, N129 1.71, N114 1.79, Cu94 2.33, Cu99 2.36"}, "bader_charges_e": {"Cu94": -0.01, "Cu99": 0.01, "Si109": 2.63, "sum over the atoms from the gas": -0.02}, "work_function_eV": 3.79, "dipole_e_Å": 0.95}}, "vibrations": {"method": "r²SCAN+rVV10, harmonic, with imaginary wavenumbers written as negative", "moving_atoms": "C8H22N2Si", "zero_point_energy_less_the_reactants_eV": -0.03, "wavenumbers_per_cm": [3113, 3108, 3103, 3094, 3091, 3088, 3067, 3064, 3031, 3030, 3026, 3024, 3011, 3011, 2991, 2990, 2980, 2970, 2933, 2931, 1505, 1493, 1489, 1485, 1483, 1480, 1475, 1473, 1470, 1466, 1458, 1455, 1449, 1403, 1392, 1390, 1386, 1385, 1381, 1376, 1373, 1359, 1351, 1333, 1310, 1307, 1262, 1218, 1212, 1194, 1152, 1128, 1114, 1101, 1087, 1082, 1072, 1056, 1031, 1013, 939, 919, 913, 885, 799, 780, 778, 774, 758, 719, 672, 615, 510, 493, 421, 407, 385, 341, 328, 306, 279, 250, 240, 228, 218, 187, 172, 156, 149, 131, 117, 102, 83, 77, 64, 56, 45, 42, 28]}, "positions_Å": "Cu89 -5.88 5.04 12.30; Cu94 -3.61 3.72 12.16; Cu99 -3.61 6.34 12.19; Si109 -3.79 4.98 14.11; H110 -3.76 3.37 13.73; H111 -3.71 6.58 13.83; C112 -5.85 3.66 16.65; C113 -6.09 3.79 15.15; N114 -5.53 5.01 14.54; C115 -6.02 6.25 15.21; C116 -7.53 6.34 15.33; H117 -4.79 3.78 16.88; H118 -6.42 4.40 17.22; H119 -6.17 2.67 16.98; H120 -5.66 2.93 14.63; H121 -7.17 3.75 14.93; H122 -5.57 6.33 16.20; H123 -5.65 7.10 14.63; H124 -7.94 5.61 16.04; H125 -8.02 6.17 14.36; H126 -7.80 7.34 15.67; C127 -2.19 2.70 16.50; C128 -1.70 3.70 15.47; N129 -2.57 4.86 15.30; C130 -2.24 6.01 16.16; C131 -1.05 6.82 15.66; H132 -3.13 2.24 16.18; H133 -2.35 3.17 17.47; H134 -1.46 1.89 16.63; H135 -0.70 4.05 15.73; H136 -1.58 3.19 14.50; H137 -3.12 6.66 16.23; H138 -2.05 5.64 17.18; H139 -0.17 6.20 15.52; H140 -1.29 7.29 14.70; H141 -0.80 7.62 16.37"}, "reactions": [{"sort": "scission of its Si–H bond", "equation": "SiH₂(NEt₂)₂ → SiH(NEt₂)₂* + H*", "reacting_bonds": {"where_the_path's_search_began": "with only the ligand brought to a Cu atom bonded to nine Cu", "bonds_to_break": ["Si109–H110"], "pairs_that_the_search_drew_together": ["H110–Cu104"]}, "outcome": "One saddle was found on the path. The product has a lower form, which a learned potential found and DFT relaxed, and the way to it wasn't calculated. The reaction energy is that form's.", "values": [{"quantity": "barrier, from the bound molecule to the highest saddle", "eV": {"r²SCAN+rVV10": 0.08, "optB88-vdW": 0.11, "rev-vdW-DF2": 0.09, "RPBE": 0.13}, "agreement": "The slab's 3 methods with dispersion span 0.03 eV, about a value near zero."}, {"quantity": "energy of the highest saddle, from the reactants apart", "eV": {"r²SCAN+rVV10": -1.71, "optB88-vdW": -1.08, "rev-vdW-DF2": -1.1, "RPBE": 1.0}, "agreement": "The slab's 3 methods with dispersion agree on the sign, and span 0.63 eV, or 37% of r²SCAN+rVV10's value. RPBE, without dispersion, has the opposite sign to r²SCAN+rVV10."}, {"quantity": "reaction energy with all the products on the surface, from the reactants apart", "eV": {"r²SCAN+rVV10": -2.11, "optB88-vdW": -1.47, "rev-vdW-DF2": -1.47, "RPBE": 0.59}, "agreement": "The slab's 3 methods with dispersion agree on the sign, and span 0.64 eV, or 30% of r²SCAN+rVV10's value. RPBE, without dispersion, has the opposite sign to r²SCAN+rVV10."}], "states": [{"state": "the path's start", "is": "a minimum", "energy_eV": -1.79, "lengths_Å": {"Si109–H110": 1.65, "H110–Cu104": 1.62}, "bonded_neighbours_Å": {"Cu104": "H110 1.62, Si109 2.33, 9 Cu at 2.50 to 2.62", "Si109": "H111 1.63, H110 1.65, N114 1.71, N129 1.79, Cu104 2.33, Cu84 2.36", "H110": "Cu104 1.62, Si109 1.65"}, "bader_charges_e": {"Cu104": -0.01, "Si109": 2.63, "H110": -0.56, "sum over the atoms from the gas": -0.02}, "work_function_eV": 3.79, "dipole_e_Å": 0.95, "other_bonds_since_the_reactants": "Cu82–N129, Cu84–Si109, Cu84–H111 and Cu104–Si109 formed"}, {"state": "the saddle", "is": "a saddle", "energy_eV": -1.71, "lengths_Å": {"Si109–H110": 1.99, "H110–Cu104": 1.57}, "imaginary_wavenumber_per_cm": 587, "bonded_neighbours_Å": {"Cu104": "H110 1.57, Si109 2.26, 9 Cu at 2.47 to 2.64", "Si109": "H111 1.60, N114 1.71, N129 1.79, Cu104 2.26, Cu84 2.37", "H110": "Cu104 1.57"}, "bader_charges_e": {"Cu104": -0.11, "Si109": 2.37, "H110": -0.29, "sum over the atoms from the gas": -0.03}, "work_function_eV": 3.82, "dipole_e_Å": 0.93, "other_bonds_since_the_reactants": "Cu82–N129, Cu84–Si109 and Cu84–H111 formed"}, {"state": "the path's end", "is": "a minimum", "energy_eV": -1.94, "lengths_Å": {"Si109–H110": 2.82, "H110–Cu104": 1.71}, "bonded_neighbours_Å": {"Cu104": "H110 1.71, Si109 2.29, 9 Cu at 2.52 to 2.63", "Si109": "H111 1.59, N114 1.71, N129 1.80, Cu104 2.29, Cu84 2.34", "H110": "Cu101 1.69, Cu104 1.71, Cu100 1.75"}, "bader_charges_e": {"Cu104": -0.05, "Si109": 2.22, "H110": -0.29, "sum over the atoms from the gas": -0.2}, "work_function_eV": 3.89, "dipole_e_Å": 0.87, "other_bonds_since_the_reactants": "Cu82–N129, Cu84–Si109, Cu84–H111, Cu100–H110, Cu101–H110 and Cu104–Si109 formed"}, {"state": "the settled product", "bonded_neighbours_Å": {"Cu104": "Si109 2.26, 9 Cu at 2.46 to 2.63", "Si109": "H111 1.60, N114 1.72, N129 1.80, Cu104 2.26, Cu84 2.39", "H110": "Cu101 1.72, Cu102 1.73, Cu97 1.73"}, "bader_charges_e": {"Cu104": -0.19, "Si109": 2.21, "H110": -0.3}, "work_function_eV": 3.88, "dipole_e_Å": 0.87}], "vibrations_at_its_top": {"method": "r²SCAN+rVV10, harmonic, with imaginary wavenumbers written as negative", "moving_atoms": "C8H22N2Si", "zero_point_energy_less_the_reactants_eV": -0.11, "wavenumbers_per_cm": [3115, 3108, 3102, 3094, 3089, 3086, 3078, 3065, 3032, 3031, 3026, 3023, 3018, 3009, 3004, 2993, 2981, 2974, 2933, 2880, 1577, 1534, 1503, 1492, 1490, 1484, 1480, 1478, 1476, 1473, 1469, 1458, 1449, 1446, 1392, 1390, 1387, 1385, 1376, 1372, 1370, 1358, 1344, 1332, 1307, 1301, 1219, 1193, 1176, 1141, 1115, 1109, 1097, 1086, 1080, 1072, 1054, 1027, 1012, 936, 918, 912, 881, 801, 785, 780, 772, 767, 670, 619, 514, 497, 488, 423, 412, 384, 341, 328, 307, 282, 244, 240, 234, 222, 191, 179, 171, 148, 141, 119, 107, 87, 80, 62, 57, 46, 44, 32, -590]}, "positions_Å": {"the saddle": "Cu82 -1.53 5.01 12.30; Cu84 0.75 3.73 12.21; Cu104 0.74 6.34 12.11; Si109 0.53 5.21 14.06; H110 0.32 7.09 13.43; H111 0.73 3.62 13.92; C112 1.82 7.94 16.16; C113 2.45 6.83 15.33; N114 1.67 5.60 15.28; C115 2.04 4.59 16.27; C116 3.28 3.80 15.88; H117 0.86 8.24 15.73; H118 1.65 7.63 17.19; H119 2.47 8.82 16.17; H120 2.62 7.21 14.31; H121 3.45 6.59 15.71; H122 2.20 5.09 17.24; H123 1.20 3.91 16.41; H124 4.13 4.45 15.69; H125 3.10 3.23 14.96; H126 3.56 3.09 16.67; C127 -1.55 6.42 16.64; C128 -1.81 6.30 15.14; N129 -1.20 5.10 14.51; C130 -1.63 3.85 15.19; C131 -3.13 3.70 15.33; H132 -0.48 6.37 16.85; H133 -2.05 5.65 17.21; H134 -1.92 7.39 16.99; H135 -2.89 6.29 14.94; H136 -1.42 7.18 14.63; H137 -1.24 3.01 14.60; H138 -1.17 3.78 16.18; H139 -3.57 4.40 16.05; H140 -3.64 3.85 14.37; H141 -3.37 2.68 15.66", "the settled product": "Cu82 -1.50 5.04 12.32; Cu84 0.75 3.71 12.20; Cu97 0.73 11.33 12.18; Cu101 0.73 8.83 12.19; Cu102 2.91 10.08 12.19; Cu104 0.74 6.34 12.10; Si109 0.53 5.21 14.05; H110 1.46 10.08 13.12; H111 0.73 3.63 13.91; C112 1.81 8.00 16.06; C113 2.45 6.82 15.33; N114 1.62 5.62 15.30; C115 1.88 4.67 16.39; C116 3.10 3.80 16.13; H117 1.58 7.75 17.10; H118 2.48 8.86 16.05; H119 0.88 8.29 15.56; H120 2.67 7.13 14.30; H121 3.42 6.57 15.77; H122 2.00 5.23 17.33; H123 1.00 4.04 16.52; H124 4.00 4.40 15.98; H125 2.95 3.19 15.23; H126 3.28 3.12 16.97; C127 -1.54 6.49 16.60; C128 -1.76 6.34 15.11; N129 -1.21 5.10 14.52; C130 -1.68 3.88 15.22; C131 -3.18 3.77 15.33; H132 -0.48 6.38 16.85; H133 -2.10 5.77 17.19; H134 -1.86 7.49 16.92; H135 -2.83 6.39 14.88; H136 -1.30 7.18 14.58; H137 -1.29 3.01 14.67; H138 -1.24 3.84 16.23; H139 -3.45 2.78 15.71; H140 -3.62 4.52 15.99; H141 -3.66 3.88 14.35"}}, {"sort": "scission of one of its C–H bonds", "equation": "SiH₂(NEt₂)₂ → C₈H₂₁N₂Si* + H*, by C–H scission", "reacting_bonds": {"where_the_path's_search_began": "at a C bonded to one C, two H and one N, over one Cu atom", "bonds_to_break": ["C113–H120"], "pairs_that_the_search_drew_together": ["H120–Cu82", "C113–Cu82"]}, "outcome": "One saddle was found on the path.", "values": [{"quantity": "barrier, from the bound molecule to the highest saddle", "eV": {"r²SCAN+rVV10": 1.04, "optB88-vdW": 1.04, "rev-vdW-DF2": 0.98, "RPBE": 0.88}, "agreement": "The slab's 3 methods with dispersion span 0.06 eV, or 6% of r²SCAN+rVV10's value."}, {"quantity": "energy of the highest saddle, from the reactants apart", "eV": {"r²SCAN+rVV10": -0.75, "optB88-vdW": -0.16, "rev-vdW-DF2": -0.21, "RPBE": 1.75}, "agreement": "The slab's 3 methods with dispersion agree on the sign, and span 0.59 eV, or 79% of r²SCAN+rVV10's value. RPBE, without dispersion, has the opposite sign to r²SCAN+rVV10."}, {"quantity": "reaction energy with all the products on the surface, from the reactants apart", "eV": {"r²SCAN+rVV10": -0.99, "optB88-vdW": -0.37, "rev-vdW-DF2": -0.42, "RPBE": 1.49}, "agreement": "The slab's 3 methods with dispersion agree on the sign, and span 0.62 eV, or 63% of r²SCAN+rVV10's value. RPBE, without dispersion, has the opposite sign to r²SCAN+rVV10."}], "states": [{"state": "the saddle", "is": "a saddle", "energy_eV": -0.75, "lengths_Å": {"C113–H120": 1.75, "H120–Cu82": 1.72, "C113–Cu82": 2.81}, "imaginary_wavenumber_per_cm": 723, "bonded_neighbours_Å": {"Cu82": "H120 1.72, 9 Cu at 2.47 to 2.59", "C113": "H121 1.09, N114 1.34, C112 1.49", "H120": "Cu82 1.72, Cu100 1.84"}, "bader_charges_e": {"Cu82": 0.08, "C113": 0.55, "H120": -0.24, "sum over the atoms from the gas": 0.02}, "work_function_eV": 3.6, "dipole_e_Å": 1.11, "other_bonds_since_the_reactants": "Cu83–Si109, Cu83–H110, Cu84–Si109, Cu84–H111 and Cu100–H120 formed"}, {"state": "the path's end", "is": "a minimum", "energy_eV": -0.99, "lengths_Å": {"C113–H120": 2.78, "H120–Cu82": 1.74, "C113–Cu82": 3.22}, "bonded_neighbours_Å": {"Cu82": "H120 1.74, 9 Cu at 2.49 to 2.58", "C113": "H121 1.09, N114 1.29, C112 1.48", "H120": "Cu99 1.71, Cu100 1.73, Cu82 1.74"}, "bader_charges_e": {"Cu82": 0.08, "C113": 0.69, "H120": -0.32, "sum over the atoms from the gas": 0.09}, "work_function_eV": 3.27, "dipole_e_Å": 1.38, "other_bonds_since_the_reactants": "Cu83–Si109, Cu83–H110, Cu84–Si109, Cu84–H111, Cu86–Si109, Cu99–H120 and Cu100–H120 formed"}]}], "other_sorts_that_were_searched": [{"sort": "scission of its Si–NEt₂ bond", "equation": "SiH₂(NEt₂)₂ → SiH₂(NEt₂)* + NEt₂*", "outcome": "The potential ranked it behind those above, so DFT didn't follow it."}], "rates": {"about": "Rates are by transition-state theory, from each named method's energies on r²SCAN+rVV10's structures, with a value for each temperature. The spread is the range of the methods' logarithms. rev-vdW-DF2 and optB88-vdW are close kin, so their agreement shows little. Gases are ideal, with their translation, rigid rotation, symmetry number and spin. Calculated vibrations are r²SCAN+rVV10's harmonic ones, of the whole molecule and of the surface's light atoms that it engages. A small imaginary one counts as real, and any under 50 cm⁻¹ is raised to that. Estimated vibrations come from a rule of ours, which turns a gas's rigid motions into soft vibrations and is fitted to calculated ones, so their prefactors are only typical ones. On 919 calculated states, most of them outside that fit, it misses the free energy's thermal part by 12% on average (about 13-fold in a rate at 280 °C), and by far more with bulky ligands, so it's shifted to match a like calculated state where there is one. Every site is taken to cover 0.2 nm², to match the calculated one, to ignore its neighbours and to trap each molecule that strikes it while it's empty. Desorption follows from that by detailed balance. “At once” marks a constant over kT/h, about 10¹³ s⁻¹, where this theory fails and no spread is given. A reaction's rate is how fast an unreacted site is converted for good, if that were its only reaction. A product can fall back until its by-product leaves, or until a further step uses it up, which is assumed to take a second. Only the time that a site spends unreacted is counted, so a rate can exceed that step's. An H atom that splits off an arriving molecule on a metal is assumed not to return. The rate includes the wait for a molecule, so it can't exceed the collisions, and methods that all reach that limit may still differ on the barrier. Tunnelling, other conformers and a weakly bound molecule's free gliding are left out, so the spread isn't the whole error. These are single steps on an ideal face, and not rates of growth.", "celsius": [150, 250, 350, 450], "gas_pressure_Pa": 10, "log10_collisions_with_a_site_per_second": [4.3, 4.2, 4.2, 4.2], "the_whole_molecule": {"vibrations": "calculated", "entropy_of_adsorption_J_per_mol_K_at_250_C_and_1_bar": -230, "desorption": {"log10_prefactor_per_second_at_250_C": 20.0, "arrhenius_activation_energy_eV_at_250_C": {"r²SCAN+rVV10": 1.77, "rev-vdW-DF2": 1.17, "optB88-vdW": 1.17}, "log10_rate_constant_per_second": {"r²SCAN+rVV10": [-1.1, 3.0, 5.7, 7.6], "rev-vdW-DF2": [6.0, 8.7, 10.5, 11.8], "optB88-vdW": [6.0, 8.7, 10.5, 11.8], "spread": [7.1, 5.7, 4.8, 4.2]}}, "log10_share_of_sites_taken_if_it_did_not_react": {"r²SCAN+rVV10": [0.0, 0.0, -1.5, -3.5], "rev-vdW-DF2": [-1.7, -4.5, -6.3, -7.6], "optB88-vdW": [-1.7, -4.5, -6.3, -7.6], "spread": [1.7, 4.5, 4.8, 4.1]}}, "reactions": [{"equation": "SiH₂(NEt₂)₂ → SiH(NEt₂)₂* + H*", "note": "By r²SCAN+rVV10 at 250 °C its H could return within a second, so its rate holds only if that H is carried off.", "vibrations": "calculated", "over_its_transition_state_from_the_bound_molecule": {"log10_prefactor_per_second_at_250_C": 13.4, "arrhenius_activation_energy_eV_at_250_C": {"r²SCAN+rVV10": 0.04, "rev-vdW-DF2": 0.06, "optB88-vdW": 0.08}, "log10_rate_constant_per_second": {"r²SCAN+rVV10": [12.9, 13.0, 13.0, 13.1], "rev-vdW-DF2": [12.7, 12.8, 12.9, 13.0], "optB88-vdW": [12.5, 12.6, 12.8, 12.8], "spread": [0.4, 0.4, 0.2, 0.3]}}, "log10_reverse_rate_constant_per_second": {"r²SCAN+rVV10": [8.5, 9.4, 10.0, 10.5], "rev-vdW-DF2": [8.9, 9.7, 10.3, 10.7], "optB88-vdW": [8.7, 9.5, 10.1, 10.6], "spread": [0.4, 0.3, 0.3, 0.2]}, "log10_chance_that_a_colliding_molecule_reacts_before_it_leaves": {"r²SCAN+rVV10": [0.0, 0.0, 0.0, 0.0], "rev-vdW-DF2": [0.0, 0.0, 0.0, 0.0], "optB88-vdW": [0.0, 0.0, 0.0, 0.0], "spread": [0.0, 0.0, 0.0, 0.0]}, "log10_rate_per_site_per_second_if_it_were_the_only_reaction": {"r²SCAN+rVV10": [4.3, 4.2, 4.2, 4.2], "rev-vdW-DF2": [4.3, 4.2, 4.2, 4.1], "optB88-vdW": [4.3, 4.2, 4.2, 4.1], "spread": [0.0, 0.0, 0.0, 0.1]}}, {"equation": "SiH₂(NEt₂)₂ → C₈H₂₁N₂Si* + H*, by C–H scission", "note": "By r²SCAN+rVV10 at 150 °C its H could return within a second, so its rate holds only if that H is carried off.", "vibrations": "calculated and estimated", "over_its_transition_state_from_the_bound_molecule": {"log10_prefactor_per_second_at_250_C": 13.4, "log10_rate_constant_per_second": {"r²SCAN+rVV10": [2.8, 4.8, 6.2, 7.2], "rev-vdW-DF2": [3.4, 5.3, 6.6, 7.5], "optB88-vdW": [2.7, 4.8, 6.1, 7.2], "spread": [0.7, 0.5, 0.5, 0.3]}}, "log10_rate_per_site_per_second_if_it_were_the_only_reaction": {"r²SCAN+rVV10": [2.8, 4.1, 4.1, 3.6], "rev-vdW-DF2": [1.7, 0.8, 0.3, -0.1], "optB88-vdW": [1.0, 0.3, -0.2, -0.5], "spread": [1.8, 3.8, 4.3, 4.1]}}]}, "run_times": ["placing of the adsorbate's starts, by geometry alone: 8 s on 4 vCPUs (AMD EPYC).", "relaxations with a learned potential, and not DFT, 2 runs (141 atoms): 1 to 40 s each on one shared H100.", "anneals by molecular dynamics, and relaxations with a learned potential, and not DFT, 3 runs (141 atoms): 12 to 71 s each on one shared H100.", "search for poses with the learned potential PET-MAD-S 1.6.0 and D3 (141 atoms): 2,314 s on 16 vCPUs (AMD EPYC).", "r²SCAN+rVV10 relaxation, with the learned potential PET-MAD choosing the steps, 9 runs (108 to 141 atoms): 86 to 2,686 s each on 32 vCPUs (AMD EPYC, Intel Xeon).", "r²SCAN+rVV10 single point, with a search for lower electronic states, 10 runs (108 to 141 atoms): 727 to 1,600 s each on 32 vCPUs (AMD EPYC, Intel Xeon).", "r²SCAN+rVV10 relaxation of a molecule in the DFT code, with the learned potential PET-MAD choosing the steps (33 atoms): 42 s on 16 vCPUs (AMD EPYC).", "r²SCAN+rVV10 single point of a molecule in the DFT code, with a search for lower electronic states (33 atoms): 33 s on 16 vCPUs (AMD EPYC).", "search for the step's paths with the learned potential PET-MAD and D3(BJ), 3 runs (141 atoms): 3,482 to 5,504 s each on 16 vCPUs (AMD EPYC, Intel Xeon).", "r²SCAN+rVV10 search for saddles and their ends in the DFT code, with the learned potential PET-MAD choosing the steps, 2 runs (141 atoms): 6,865 to 9,026 s each on 32 vCPUs (Intel Xeon).", "rev-vdW-DF2 single point, with a search for lower electronic states, 3 runs (108 to 141 atoms): 496 to 1,939 s each on 32 vCPUs (Intel Xeon).", "optB88-vdW single point, with a search for lower electronic states, 3 runs (108 to 141 atoms): 273 to 1,711 s each on 32 vCPUs (AMD EPYC, Intel Xeon).", "RPBE single point, with a search for lower electronic states, 3 runs (108 to 141 atoms): 693 to 1,377 s each on 32 vCPUs (Intel Xeon).", "rev-vdW-DF2 single point of a molecule in the DFT code, with a search for lower electronic states (33 atoms): 20 s on 16 vCPUs (AMD EPYC).", "optB88-vdW single point of a molecule in the DFT code, with a search for lower electronic states (33 atoms): 21 s on 16 vCPUs (AMD EPYC).", "RPBE single point of a molecule in the DFT code, with a search for lower electronic states (33 atoms): 42 s on 16 vCPUs (Intel Xeon).", "rev-vdW-DF2 single points on 3 structures in the DFT code, with a search for lower electronic states, 2 runs (141 atoms): 1,201 to 3,690 s each on 32 vCPUs (AMD EPYC, Intel Xeon).", "optB88-vdW single points on 3 structures in the DFT code, with a search for lower electronic states, 2 runs (141 atoms): 1,167 to 1,838 s each on 32 vCPUs (AMD EPYC, Intel Xeon).", "RPBE single points on 3 structures in the DFT code, with a search for lower electronic states, 2 runs (141 atoms): 1,377 to 1,638 s each on 32 vCPUs (AMD EPYC, Intel Xeon).", "r²SCAN+rVV10 force constants by finite differences in the DFT code, 9 runs (141 atoms): 3,333 to 7,887 s each on 32 vCPUs (AMD EPYC, Intel Xeon).", "r²SCAN+rVV10 force constants by finite differences in the DFT code (33 atoms): 2,786 s on 16 vCPUs (Intel Xeon)."]}